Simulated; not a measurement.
{"formula": "Lu3Y5O12", "space_group": "P1", "property": "electric field gradients and quadrupole couplings", "method": {"name": "r²SCAN", "program": "dft", "known_error": "In our tests on 74 crystals, 83 quadrupole couplings of various elements lay typically 10% from the measured ones, and within 25% four times in five, though small ones can be far off."}, "notes": ["The gradients are for atoms at rest. Vzz is the tensor's principal value of largest size. A coupling is the size of eQVzz/h, for the isotope's tabulated quadrupole moment Q (Stone, IAEA, INDC(NDS)-0833, 2021). A site's number counts its element's sites in the structure's order.", "Spin–orbit coupling is left out, which can move the gradients at and beside Lu. In our tests it moved some heavy elements' by next to nothing, and Bi's in Bi₂Se₃ by over half.", "The remaining notes are on the crystal's structure and ground state.", "The gap in r²SCAN is typically 20 to 30% too narrow, by our tests."], "caution": "Some of these results are doubtful; see the notes after them.", "structure": {"cell": {"a": 9.106, "b": 9.097, "c": 9.114, "alpha": 109.45, "beta": 109.54, "gamma": 109.42}, "sites": [["Lu", "1a", 0, 0, 0], ["Lu", "1a", 0.0335, 0.8156, 0.2806], ["Lu", "1a", 0.2481, 0.7827, 0.9656], ["Lu", "1a", 0.314, 0.2822, 0.5297], ["Lu", "1a", 0.533, 0.7504, 0.7176], ["Lu", "1a", 0.8152, 0.2813, 0.0314], ["Y", "1a", 0.0323, 0.315, 0.782], ["Y", "1a", 0.0653, 0.564, 0.4988], ["Y", "1a", 0.2815, 0.5325, 0.2494], ["Y", "1a", 0.2835, 0.0317, 0.7475], ["Y", "1a", 0.5009, 0.5013, 0.9977], ["Y", "1a", 0.5302, 0.2482, 0.2148], ["Y", "1a", 0.5627, 0.0638, 0.4984], ["Y", "1a", 0.7519, 0.7831, 0.4685], ["Y", "1a", 0.7823, 0.5343, 0.7528], ["Y", "1a", 0.7819, 0.0306, 0.2456], ["O", "1a", 0.0103, 0.5241, 0.7083], ["O", "1a", 0.0131, 0.7931, 0.5188], ["O", "1a", 0.026, 0.7645, 0.0243], ["O", "1a", 0.0384, 0.5629, 0.2333], ["O", "1a", 0.0533, 0.2588, 0.0108], ["O", "1a", 0.0565, 0.0769, 0.2795], ["O", "1a", 0.2403, 0.2614, 0.7339], ["O", "1a", 0.2458, 0.0407, 0.9849], ["O", "1a", 0.2727, 0.4885, 0.4783], ["O", "1a", 0.2932, 0.5785, 0.0209], ["O", "1a", 0.3095, 0.0199, 0.5048], ["O", "1a", 0.3288, 0.8035, 0.7645], ["O", "1a", 0.5073, 0.9856, 0.2133], ["O", "1a", 0.5105, 0.8033, 0.4935], ["O", "1a", 0.5218, 0.5017, 0.2592], ["O", "1a", 0.5402, 0.3045, 0.4786], ["O", "1a", 0.5511, 0.5452, 0.7886], ["O", "1a", 0.5562, 0.2713, 0.9763], ["O", "1a", 0.7394, 0.0008, 0.9742], ["O", "1a", 0.7563, 0.7614, 0.2058], ["O", "1a", 0.7706, 0.2926, 0.7839], ["O", "1a", 0.7958, 0.7757, 0.7222], ["O", "1a", 0.8136, 0.3018, 0.2888], ["O", "1a", 0.8238, 0.0638, 0.518]], "relaxed_in": "r²SCAN", "starting_structure": "a guess, made by putting other elements into another crystal's structure, and relaxing or resizing it with learned potentials"}, "values": {"sites": {"Lu1": {"Vzz_1e21_V_per_m2": -13.6, "asymmetry": 0.2, "isotope": "175Lu", "quadrupole_coupling_size_MHz": 1147, "highest_NQR_line_MHz": 245}, "Lu2": {"Vzz_1e21_V_per_m2": -11.6, "asymmetry": 0.2, "isotope": "175Lu", "quadrupole_coupling_size_MHz": 981, "highest_NQR_line_MHz": 209}, "Lu3": {"Vzz_1e21_V_per_m2": -12.9, "asymmetry": 0.38, "isotope": "175Lu", "quadrupole_coupling_size_MHz": 1087, "highest_NQR_line_MHz": 230}, "Lu4": {"Vzz_1e21_V_per_m2": -13.9, "asymmetry": 0.28, "isotope": "175Lu", "quadrupole_coupling_size_MHz": 1176, "highest_NQR_line_MHz": 250}, "Lu5": {"Vzz_1e21_V_per_m2": -11.5, "asymmetry": 0.18, "isotope": "175Lu", "quadrupole_coupling_size_MHz": 966, "highest_NQR_line_MHz": 206}, "Lu6": {"Vzz_1e21_V_per_m2": -13.1, "asymmetry": 0.37, "isotope": "175Lu", "quadrupole_coupling_size_MHz": 1104, "highest_NQR_line_MHz": 233}, "Y1": {"Vzz_1e21_V_per_m2": -6.21, "asymmetry": 0.53}, "Y2": {"Vzz_1e21_V_per_m2": -6.3, "asymmetry": 0.21}, "Y3": {"Vzz_1e21_V_per_m2": 11.9, "asymmetry": 0.05}, "Y4": {"Vzz_1e21_V_per_m2": 12.3, "asymmetry": 0.08}, "Y5": {"Vzz_1e21_V_per_m2": -6.95, "asymmetry": 0.46}, "Y6": {"Vzz_1e21_V_per_m2": -6.23, "asymmetry": 0.52}, "Y7": {"Vzz_1e21_V_per_m2": -6.87, "asymmetry": 0.47}, "Y8": {"Vzz_1e21_V_per_m2": -6.48, "asymmetry": 0.28}, "Y9": {"Vzz_1e21_V_per_m2": 12.6, "asymmetry": 0.11}, "Y10": {"Vzz_1e21_V_per_m2": 12.3, "asymmetry": 0.11}, "O1": {"Vzz_1e21_V_per_m2": 1.19, "asymmetry": 0.92, "Vzz_axis": "at 76° to its shortest bond (to Y)", "isotope": "17O", "quadrupole_coupling_size_MHz": 0.735, "highest_NQR_line_MHz": 0.197}, "O2": {"Vzz_1e21_V_per_m2": 1.12, "asymmetry": 0.99, "isotope": "17O", "quadrupole_coupling_size_MHz": 0.694, "highest_NQR_line_MHz": 0.184}, "O3": {"Vzz_1e21_V_per_m2": 1.46, "asymmetry": 0.66, "Vzz_axis": "at 73° to its shortest bond (to Lu)", "isotope": "17O", "quadrupole_coupling_size_MHz": 0.902, "highest_NQR_line_MHz": 0.253}, "O4": {"Vzz_1e21_V_per_m2": 1.5, "asymmetry": 0.84, "Vzz_axis": "at 69° to its shortest bond (to Lu)", "isotope": "17O", "quadrupole_coupling_size_MHz": 0.931, "highest_NQR_line_MHz": 0.253}, "O5": {"Vzz_1e21_V_per_m2": 1.07, "asymmetry": 0.95, "Vzz_axis": "at 74° to its shortest bond (to Lu)", "isotope": "17O", "quadrupole_coupling_size_MHz": 0.662, "highest_NQR_line_MHz": 0.177}, "O6": {"Vzz_1e21_V_per_m2": 1.3, "asymmetry": 0.85, "Vzz_axis": "at 71° to its shortest bond (to Lu)", "isotope": "17O", "quadrupole_coupling_size_MHz": 0.803, "highest_NQR_line_MHz": 0.218}, "O7": {"Vzz_1e21_V_per_m2": 1.7, "asymmetry": 0.47, "Vzz_axis": "at 25° to its shortest bond (to Lu)", "isotope": "17O", "quadrupole_coupling_size_MHz": 1.05, "highest_NQR_line_MHz": 0.304}, "O8": {"Vzz_1e21_V_per_m2": 1.05, "asymmetry": 0.9, "Vzz_axis": "at 73° to its shortest bond (to Lu)", "isotope": "17O", "quadrupole_coupling_size_MHz": 0.649, "highest_NQR_line_MHz": 0.174}, "O9": {"Vzz_1e21_V_per_m2": -1.05, "asymmetry": 0.87, "Vzz_axis": "at 56° to its shortest bond (to Lu)", "isotope": "17O", "quadrupole_coupling_size_MHz": 0.652, "highest_NQR_line_MHz": 0.176}, "O10": {"Vzz_1e21_V_per_m2": 1.22, "asymmetry": 0.99, "isotope": "17O", "quadrupole_coupling_size_MHz": 0.758, "highest_NQR_line_MHz": 0.201}, "O11": {"Vzz_1e21_V_per_m2": 1.47, "asymmetry": 0.79, "Vzz_axis": "at 25° to its shortest bond (to Lu)", "isotope": "17O", "quadrupole_coupling_size_MHz": 0.911, "highest_NQR_line_MHz": 0.25}, "O12": {"Vzz_1e21_V_per_m2": 1.52, "asymmetry": 0.71, "Vzz_axis": "at 70° to its shortest bond (to Lu)", "isotope": "17O", "quadrupole_coupling_size_MHz": 0.942, "highest_NQR_line_MHz": 0.261}, "O13": {"Vzz_1e21_V_per_m2": 1.25, "asymmetry": 0.82, "Vzz_axis": "at 74° to its shortest bond (to Lu)", "isotope": "17O", "quadrupole_coupling_size_MHz": 0.774, "highest_NQR_line_MHz": 0.211}, "O14": {"Vzz_1e21_V_per_m2": 1.5, "asymmetry": 0.57, "Vzz_axis": "at 25° to its shortest bond (to Lu)", "isotope": "17O", "quadrupole_coupling_size_MHz": 0.927, "highest_NQR_line_MHz": 0.264}, "O15": {"Vzz_1e21_V_per_m2": 1.41, "asymmetry": 0.57, "Vzz_axis": "at 77° to its shortest bond (to Y)", "isotope": "17O", "quadrupole_coupling_size_MHz": 0.87, "highest_NQR_line_MHz": 0.247}, "O16": {"Vzz_1e21_V_per_m2": 1.68, "asymmetry": 0.45, "Vzz_axis": "at 24° to its shortest bond (to Lu)", "isotope": "17O", "quadrupole_coupling_size_MHz": 1.04, "highest_NQR_line_MHz": 0.301}, "O17": {"Vzz_1e21_V_per_m2": 1.46, "asymmetry": 0.81, "Vzz_axis": "at 24° to its shortest bond (to Lu)", "isotope": "17O", "quadrupole_coupling_size_MHz": 0.904, "highest_NQR_line_MHz": 0.247}, "O18": {"Vzz_1e21_V_per_m2": -1.24, "asymmetry": 0.95, "Vzz_axis": "at 66° to its shortest bond (to Lu)", "isotope": "17O", "quadrupole_coupling_size_MHz": 0.765, "highest_NQR_line_MHz": 0.204}, "O19": {"Vzz_1e21_V_per_m2": 1.44, "asymmetry": 0.84, "Vzz_axis": "at 72° to its shortest bond (to Lu)", "isotope": "17O", "quadrupole_coupling_size_MHz": 0.892, "highest_NQR_line_MHz": 0.242}, "O20": {"Vzz_1e21_V_per_m2": 1.48, "asymmetry": 0.61, "Vzz_axis": "at 23° to its shortest bond (to Lu)", "isotope": "17O", "quadrupole_coupling_size_MHz": 0.915, "highest_NQR_line_MHz": 0.258}, "O21": {"Vzz_1e21_V_per_m2": 1.23, "asymmetry": 0.88, "Vzz_axis": "at 72° to its shortest bond (to Lu)", "isotope": "17O", "quadrupole_coupling_size_MHz": 0.759, "highest_NQR_line_MHz": 0.205}, "O22": {"Vzz_1e21_V_per_m2": 1.43, "asymmetry": 0.7, "Vzz_axis": "at 23° to its shortest bond (to Lu)", "isotope": "17O", "quadrupole_coupling_size_MHz": 0.885, "highest_NQR_line_MHz": 0.246}, "O23": {"Vzz_1e21_V_per_m2": 1.22, "asymmetry": 0.93, "Vzz_axis": "at 77° to its shortest bond (to Y)", "isotope": "17O", "quadrupole_coupling_size_MHz": 0.754, "highest_NQR_line_MHz": 0.202}, "O24": {"Vzz_1e21_V_per_m2": 1.39, "asymmetry": 0.55, "Vzz_axis": "at 77° to its shortest bond (to Y)", "isotope": "17O", "quadrupole_coupling_size_MHz": 0.863, "highest_NQR_line_MHz": 0.246}}}, "ground_state": {"method": "r²SCAN", "program": "dft", "energy_above_hull_meV_per_atom": 2, "magnetic_order": "none"}, "notes_on_the_results": {"notes": ["By Löwdin's projections, O12's p orbital along the axis of Vzz holds 1.66 electrons, and the two across it 1.68 each on average; O16's p orbital along the axis of Vzz holds 1.66 electrons, and the two across it 1.68 each on average; O7's p orbital along the axis of Vzz holds 1.66 electrons, and the two across it 1.68 each on average. These counts move charge from anions to cations, so they compare only between sites with like neighbours, and to about 0.03 electron. In our tests an imbalance of under 0.2 electron followed the gradient poorly.", "Where the asymmetry is near 1, Vzz's sign and axis say little."]}, "run_times": {"this_property": ["r²SCAN single point with electric field gradients (40 atoms, 4×4×4 k-mesh): 67 s on 16 vCPUs (AMD EPYC).", "r²SCAN single point (40 atoms, 4×4×4 k-mesh): 84 s on 16 vCPUs (AMD EPYC).", "Together these used 40 vCPU-minutes."]}}